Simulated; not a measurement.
{"formula": "V6RuIr", "space_group": "Amm2", "property": "plasma frequency and Fermi velocity", "method": {"name": "r²SCAN", "program": "The DFT code and BoltzTraP2 26.3.1", "known_error": "In our tests on 28 metals, its plasma frequencies missed the measured ones by 13% in the median and were mostly too high, most of all in the magnets Fe and FeSn, at 1.7 and 2.6 times the measured."}, "notes": ["BoltzTraP2 interpolated the bands from 822 irreducible k-points. The sums over the Fermi surface are at 300 K, without spin–orbit coupling. The plasma frequency is Drude's, unscreened. All electrons are taken to have one mean free path λ, which isn't calculated. Correlations that make electrons heavier are left out."], "values": {"plasma_frequency_eV": 4.7, "rms_fermi_velocity_1e5_m_per_s": 4.48, "resistivity_times_mean_free_path_1e-16_ohm_m2": 10.9, "lowest_plasma_frequency_eV": 4.39, "highest_plasma_frequency_eV": 4.97, "resistivity_times_mean_free_path_along_best_axis_1e-16_ohm_m2": 9.69, "resistivity_times_mean_free_path_along_worst_axis_1e-16_ohm_m2": 11.9}, "structure": {"cell": {"a": 4.202, "b": 5.976, "c": 8.427}, "sites": [["V", "2a", 0, 0, 0], ["V", "2b", 0.5, 0, 0.2467], ["V", "4d", 0, 0.2419, 0.2479], ["V", "4e", 0.5, 0.2458, 0.9993], ["Ru", "2a", 0, 0, 0.499], ["Ir", "2b", 0.5, 0, 0.7503]], "relaxed_in": "r²SCAN", "starting_structure": "a calculated one from the Alexandria database"}, "ground_state": {"method": "r²SCAN", "program": "dft", "energy_above_hull_meV_per_atom": 40, "magnetic_order": "none"}, "notes_on_the_results": {"notes": ["The plasma frequency is 4.97 eV along a, 4.71 along b and 4.39 along c, with a root mean square of 4.70. On their own k-mesh, these sums have 0.56 states per eV and atom at the Fermi level.", "The resistivity times λ is 9.69 × 10⁻¹⁶ Ω m² along a, 11.2 along b and 11.9 along c, with a harmonic mean of 10.9."]}, "run_times": {"this_property": ["r²SCAN single point with band energies (8 atoms, 420 k-points, bands at 128 k-points): 23 s on 4 vCPUs (AMD EPYC).", "r²SCAN single point with band energies, 4 runs (8 atoms, 420 k-points): from 16 s (bands at 324 k-points) to 23 s (bands at 822 k-points) on 16 vCPUs (AMD EPYC), summing to 77 s.", "BoltzTraP2, band interpolation and Boltzmann transport, 3 runs (8 atoms): from 6 s (9 bands, 128 irreducible k-points) to 10 s (10 bands, 822 irreducible k-points) on 4 vCPUs (AMD EPYC), summing to 23 s.", "Together these used 24 vCPU-minutes."]}}